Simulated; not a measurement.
{"title": "Diffusion of H through TiAl, as an interstitial", "series": ["H in intermetallic compounds, between the sites", "Light impurities in TiAl, between the sites"], "method": "Plane-wave PAW DFT in VASP 6.6.1, in a neutral periodic cell of the ideal crystal, of fixed size, with no spin–orbit coupling. The supercells have no spin, though PBEsol tested the guest's main structures for a moment. The learned potentials PET-MAD-S 1.6 and PET-OMat-S 1.0 proposed structures and shaped the optimiser's steps, and give none of the values. r²SCAN relaxed them with quicker settings: a coarse 2×2×2 k-mesh, a smearing of 0.2 eV, a cutoff of 400 eV, and softer PAW datasets, some with fewer semicore shells. Those also gave the guest's force constants, by central differences with the host held still. Its final energies are single points at 500 eV, with the recommended or harder datasets, on a 5×5×4 mesh in the coarse mesh's density (Harris's energy), extrapolated from a smearing of 0.1 eV to none. For those each structure was given any symmetry that it had within 0.1 Å, and stretched to those datasets' lattice, which was relaxed at 800 eV. r²SCAN+rVV10, PBEsol and RPBE gave single points at those structures on the coarse mesh, stretched to each one's own lattice (for r²SCAN+rVV10 only to first order, by the pressure), and take r²SCAN's correction for the mesh and its force constants. Each relaxed its own gases and elements.", "search": "Between them the potentials found 8 forms and tried 95 paths. r²SCAN's runs on those that could matter numbered 9 for single points, 1 for relaxations and 2 for searches for saddles. Each new saddle that converged was followed down to its ends. Twenty random cases were searched again, harder and from another seed but with the same potentials. They gave no path that was over 0.02 eV (1%) lower. The guest may push out a host atom that stays near, but the crystal has no other defect. In a real film, grain boundaries are often much faster than the lattice.", "definitions": "A migration barrier is the highest saddle of the lowest path found on which the guest can travel without end in those directions, over its lowest form. Directions are on the conventional cell's three axes. The diffusivity is a lone interstitial's, from harmonic transition-state theory for each hop found, summed over the crystal's network of them. It counts only the guest's own vibrations, and leaves out the host's, tunnelling, recrossing, expansion, melting and changes of phase. The theory fails where a barrier is under a few kT, and an error of 0.1 eV is 0.75 decades at 400 °C. The activation energy and D₀ are those of the tangent to ln D against 1/kT. The permeability is the interstitials' steady flux times a film's thickness, with 1 bar of each named gas on one side and no guest on the other. It assumes a dilute solution, surfaces in equilibrium with the gases, and that no compound of the guest forms, so under a reactive gas it's only a coefficient, to be scaled down to the guest's real activity. A relaxation volume is the defect's swelling of the crystal at a fixed shape: the rise in the cell's pressure times its volume, over the bulk modulus for an even scaling of the perfect crystal. A free crystal's can differ much where the crystal is anisotropic or its atoms shift under pressure, and a small one even in sign. The strain energy is roughly what the even swelling would release, and hasn't been taken off.", "known_errors": "The main method was set against measurements of hydrogen in compounds: 1 of its activation energies was off by 22% (0.10 eV too high). That had too few cases for a verdict. Any other quantity here is unchecked. In tests, a still finer mesh moved barriers by up to 0.04 eV (3%) in eight cases, harder datasets at 600 eV by up to 0.01 eV (1%) in six, and a self-consistent density by as much in five. The fine mesh's own correction can be 0.2 eV (about 10%), so the path that the coarse one chose may not be quite the lowest. The cell's size wasn't tested. Relaxation volumes come from the coarse mesh, and were up to 12% off for five interstitials, and probably about 20% for copper's vacancy, though one doubtful test gave 50%. A hop that seemed to lie well under the highest had only one single point, which can miss its top.", "doubts": ["In tests with spin in another program, r²SCAN gave this crystal moments, alone or around a vacancy, which are probably an error of that functional. These runs leave them out."], "host": {"name": "TiAl", "structure": "CuAu type", "space_group": "P4/mmm (123)", "r²SCAN lattice constants, Å": [2.812, 2.812, 4.065], "r²SCAN bulk modulus, under a uniform stretch with no relaxation, GPa": 121, "supercell": "96 sites, about 11 Å or more from their images", "formation energy, eV per atom": {"r²SCAN": -0.45, "r²SCAN+rVV10": -0.45, "PBEsol": -0.41, "RPBE": -0.4}, "r²SCAN mean Bader charges, e": {"Ti": 0.76, "Al": -0.76}}, "traps": "In r²SCAN, the Al vacancy binds this guest by 0.68 eV. In r²SCAN, the Ti vacancy binds this guest by 0.23 eV. Such traps lower the effective diffusivity, but not the steady permeation by interstitials.", "values": {"migration barrier within the (0 0 1) plane, eV": {"static": {"r²SCAN": 0.52, "r²SCAN+rVV10": 0.54, "PBEsol": 0.54, "RPBE": 0.46}, "with zero-point energies": {"r²SCAN": 0.56, "r²SCAN+rVV10": 0.57, "PBEsol": 0.58, "RPBE": 0.5}}, "migration barrier in all three dimensions, eV": {"static": {"r²SCAN": 0.86, "r²SCAN+rVV10": 0.87, "PBEsol": 0.86, "RPBE": 0.76}, "with zero-point energies": {"r²SCAN": 0.87, "r²SCAN+rVV10": 0.88, "PBEsol": 0.86, "RPBE": 0.77}}, "agreement": "r²SCAN, r²SCAN+rVV10, PBEsol and RPBE put the lowest static barrier from 0.46 to 0.54 eV, a spread of 15% of r²SCAN's value.", "diffusivity in the fastest direction": {"direction, in r²SCAN at 400 °C": "within the (0 0 1) plane", "log₁₀ D, with D in m²/s": {"100 °C": {"r²SCAN": -13.9, "r²SCAN+rVV10": -14.1, "PBEsol": -14.1, "RPBE": -13.0}, "400 °C": {"r²SCAN": -10.4, "r²SCAN+rVV10": -10.5, "PBEsol": -10.6, "RPBE": -9.9}, "800 °C": {"r²SCAN": -8.8, "r²SCAN+rVV10": -8.9, "PBEsol": -8.9, "RPBE": -8.5}}, "activation energy at 400 °C, eV": {"r²SCAN": 0.57, "r²SCAN+rVV10": 0.58, "PBEsol": 0.59, "RPBE": 0.51}, "log₁₀ D₀ at 400 °C, with D₀ in m²/s": {"r²SCAN": -6.1, "r²SCAN+rVV10": -6.1, "PBEsol": -6.1, "RPBE": -6.1}}, "diffusivity in the slowest direction": {"direction, in r²SCAN at 400 °C": "along [0 0 1]", "log₁₀ D, with D in m²/s": {"100 °C": {"r²SCAN": -17.4, "r²SCAN+rVV10": -17.6, "PBEsol": -17.4, "RPBE": -16.1}, "400 °C": {"r²SCAN": -12.1, "r²SCAN+rVV10": -12.2, "PBEsol": -12.1, "RPBE": -11.3}, "800 °C": {"r²SCAN": -9.6, "r²SCAN+rVV10": -9.7, "PBEsol": -9.6, "RPBE": -9.2}}, "activation energy at 400 °C, eV": {"r²SCAN": 0.88, "r²SCAN+rVV10": 0.89, "PBEsol": 0.88, "RPBE": 0.78}, "log₁₀ D₀ at 400 °C, with D₀ in m²/s": {"r²SCAN": -5.5, "r²SCAN+rVV10": -5.5, "PBEsol": -5.5, "RPBE": -5.5}}, "r²SCAN's diffusivity of deuterium over that of H": {"100 °C": 1.17, "400 °C": 0.88, "800 °C": 0.78}, "log₁₀ of the permeability in the fastest direction, in atoms m⁻¹ s⁻¹": {"under H₂": {"100 °C": {"r²SCAN": 13.0, "r²SCAN+rVV10": 13.4, "PBEsol": 14.7, "RPBE": 11.1}, "400 °C": {"r²SCAN": 15.7, "r²SCAN+rVV10": 15.9, "PBEsol": 16.7, "RPBE": 14.7}, "800 °C": {"r²SCAN": 17.0, "r²SCAN+rVV10": 17.1, "PBEsol": 17.6, "RPBE": 16.3}}}}, "the lowest form, in r²SCAN": {"form": "The guest lies 1.91 Å from the nearest site, which is one of Al.", "guest's nearest atoms' distances, Å": {"Al": [1.98, 2.21], "Ti": [2.0, 2.0, 2.0, 2.0]}, "guest's Bader charge, e": -1.0, "guest's Bader volume, Å³": 6.4, "quanta of the guest's vibrations, meV": [56, 140, 140], "relaxation volume, Å³": 1.4, "strain energy of the fixed cell, eV": 0.0, "atoms around the guest (x y z from it, Å)": "Al 0.00 0.00 -1.98; Ti -1.41 1.41 0.12; Ti -1.41 -1.41 0.12; Ti 1.41 1.41 0.12; Ti 1.41 -1.41 0.12; Al 0.00 0.00 2.21; Al -2.81 0.00 -1.91; Al 2.81 0.00 -1.91; Al 0.00 2.81 -1.91; Al 0.00 -2.81 -1.91"}, "the highest saddle for travel within the (0 0 1) plane, in r²SCAN": {"on a hop in which": "the guest moves 1.68 Å", "form": "The guest lies 1.59 Å from the nearest site, which is one of Al.", "guest's nearest atoms' distances, Å": {"Al": [1.71], "Ti": [1.73, 1.73]}, "guest's Bader charge, e": -0.94, "guest's Bader volume, Å³": 6.2, "quanta of the guest's vibrations across the path, meV": [182, 232], "relaxation volume, Å³": 3.7, "strain energy of the fixed cell, eV": 0.0, "atoms around the guest (x y z from it, Å)": "Al 0.00 0.88 -1.47; Ti -1.46 -0.60 0.70; Ti 1.46 -0.60 0.70; Al 0.00 -2.00 -1.37; Ti -1.42 2.25 0.68; Ti 1.42 2.25 0.68; Al 0.00 0.83 2.71; Al -2.81 0.83 -1.36; Al 2.81 0.83 -1.36; Al 0.00 -1.98 2.70"}, "the highest saddle for travel in all three dimensions, in r²SCAN": {"on a hop in which": "the guest moves 1.71 Å", "form": "The guest lies 1.57 Å from the nearest site, which is one of Al.", "guest's nearest atoms' distances, Å": {"Al": [1.73, 1.73], "Ti": [1.83]}, "guest's Bader charge, e": -1.05, "guest's Bader volume, Å³": 7.1, "quanta of the guest's vibrations across the path, meV": [158, 189], "relaxation volume, Å³": 3.4, "strain energy of the fixed cell, eV": 0.0, "atoms around the guest (x y z from it, Å)": "Al 0.63 1.56 0.39; Al 0.63 -1.56 0.39; Ti -0.81 0.00 -1.64; Ti -0.80 0.00 2.38; Ti 1.99 0.00 -1.65; Al -2.24 1.43 0.38; Al -2.24 -1.43 0.38; Ti 2.01 0.00 2.43; Ti -0.82 2.83 -1.67; Ti -0.82 -2.83 -1.67"}, "path": {"about": "These hops can be repeated without end, with any steps between forms that differ by under 0.35 Å, which are taken to have no barrier and aren't listed. Energies here are r²SCAN's with the quicker settings, which can be 0.1 eV or more off, over form A, which is the lowest. A form with no energy wasn't fully relaxed in DFT, and its shape may be a learned potential's.", "forms": {"A": {"energy, eV": 0.0, "form": "The guest lies 1.91 Å from the nearest site, which is one of Al.", "guest's nearest atoms' distances, Å": {"Al": [1.98, 2.21], "Ti": [2.0, 2.0, 2.0, 2.0]}}, "B": {"energy, eV": null, "form": "The guest lies 1.71 Å from the nearest site, which is one of Al.", "guest's nearest atoms' distances, Å": {"Ti": [1.79, 1.79], "Al": [1.79, 1.8]}}}, "hops": [{"from": "A", "to": "B", "in which": "the guest moves 1.68 Å", "top, eV": 0.52}, {"from": "B", "to": "A", "in which": "the guest moves 1.68 Å", "top, eV": 0.52}]}, "run_times": ["a perfect crystal, relaxed in r²SCAN in VASP, 4 runs (1 to 2 atoms): 39 to 251 s each on 32 vCPUs (AMD EPYC).", "a perfect crystal, relaxed in PBEsol in VASP, 3 runs (1 to 2 atoms): 27 to 151 s each on 32 vCPUs (AMD EPYC, Intel Xeon).", "a perfect crystal, relaxed in RPBE in VASP, 3 runs (1 to 2 atoms): 27 to 138 s each on 32 vCPUs (AMD EPYC).", "a perfect crystal, relaxed in r²SCAN+rVV10 in VASP, 3 runs (1 to 2 atoms): 52 to 262 s each on 32 vCPUs (AMD EPYC).", "a reference gas, relaxed in r²SCAN in VASP, with its vibrations (2 atoms): 197 s on 16 vCPUs (AMD EPYC).", "a reference gas, relaxed in PBEsol in VASP, with its vibrations (2 atoms): 195 s on 16 vCPUs (AMD EPYC).", "a reference gas, relaxed in RPBE in VASP, with its vibrations (2 atoms): 90 s on 16 vCPUs (AMD EPYC).", "a reference gas, relaxed in r²SCAN+rVV10 in VASP, with its vibrations (2 atoms): 550 s on 16 vCPUs (AMD EPYC).", "single points in r²SCAN and r²SCAN+rVV10 in VASP, with Bader charges by critic2, and r²SCAN's levels on the fine mesh, 4 runs (96 to 97 atoms): 1,990 to 6,042 s each on 32 vCPUs (AMD EPYC, Intel Xeon).", "a PBEsol single point in VASP, on the coarse mesh, 4 runs (96 to 97 atoms): 470 to 704 s each on 16 vCPUs (AMD EPYC).", "a RPBE single point in VASP, on the coarse mesh, 4 runs (96 to 97 atoms): 435 to 718 s each on 16 vCPUs (AMD EPYC, Intel Xeon).", "a search for forms and paths with the learned potential PET-MAD-S 1.6, which only proposes structures (97 atoms): 1,270 s on 8 vCPUs (AMD EPYC).", "a search for forms and paths with the learned potential PET-OMat-S 1.0, which only proposes structures (97 atoms): 498 s on 8 vCPUs (AMD EPYC).", "the choice of the next runs, with any further paths from the learned potential PET-MAD-S 1.6, 5 runs: 2 to 369 s each on 4 vCPUs (AMD EPYC, Intel Xeon).", "a r²SCAN single point in VASP, to screen a proposed structure, 9 runs (97 atoms): 409 to 793 s each on 16 vCPUs (AMD EPYC, Intel Xeon).", "a r²SCAN relaxation in VASP, with the guest's force constants (97 atoms): 1,960 s on 32 vCPUs (AMD EPYC).", "a r²SCAN search for a saddle in VASP, with the guest's force constants and a descent to its ends, 2 runs (97 atoms): 2,663 to 3,317 s each on 32 vCPUs (AMD EPYC).", "PBEsol single points in VASP, with and without spin, 2 runs (97 atoms): 1,204 to 1,280 s each on 16 vCPUs (AMD EPYC)."]}